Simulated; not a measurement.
{"film": "amorphous In–Ga–Zn oxide (In:Ga:Zn = 2:1:3)", "defect": "one added H", "series": "Added H atoms in amorphous In–Ga–Zn oxide (In:Ga:Zn = 2:1:3), from site to site", "method": "Plane-wave PAW DFT in our DFT code, at the one k-point (¼, ¼, ¼) and at the film's own fixed lattice. r²SCAN found the structures, with the middle of a smooth cutoff at 330 eV in the searches and then at 540 eV. HSE06, DD-PBE0 and HISS are single points at those structures, at 510 eV. DD-PBE0 has 1/ε∞ = 0.26 of exact exchange, by the film's calculated ε∞, and HISS is a double range-separated hybrid. An even number of electrons was relaxed without spin, and then tested for a lower magnetic state in r²SCAN, but in the hybrids only at saddles with a narrow gap. \"HSE06, relaxed\" is no single point, but has each structure converged again in HSE06. At each charge DFT relaxed starting structures about the site, and for a full shell that stayed there a learned potential proposed more. The lowest form at the site was taken, which needn't be the lowest in the cell. Where hops were searched, it then settled, step by step, into any lower minimum that it reaches with its electrons kept, either over less than 0.2 eV or, if that minimum is no hop away, by a way no higher than its lowest hop. Values are for the settled form unless they say otherwise. H was searched throughout one sphere, of radius 3.5 Å about an O, so its forms lie at different places. At +1 it's a hydroxyl. At −1 it was searched as H⁻ on metal, and separately as a hydroxyl beside two electrons that metals trap within 4.2 Å of the H, and a level takes the lower of those in each method unless it says otherwise. That second search mostly began by drawing two metals together as the O between them made way. It had no learned potential, hops or settling, so how fast its form arises is unknown, and charge 0 wasn't started from it. A hop moves an O or H by over 1.5 Å to another site, or changes what an H is bonded to. It keeps any trapped electrons at every minimum and saddle on its way, and in r²SCAN has a barrier back of at least 0.15 eV. Its barrier is r²SCAN's highest saddle over the start, with no zero-point energy or correction for images. Where it has several, those within 0.1 eV of that one were tested too, and some lower ones, as where its prefactor is large. Its rate adds the waiting time over any of them that lengthens the wait by a quarter or more in some method. An untested one may still be the slowest. A rate is along that one way, and counts no time in any minimum but the start. A hop's end may fall further. A single hop may be undone, so these aren't the activation energies of diffusion. Climbing-image nudged elastic bands (NEBs) ran towards the likeliest neighbouring minima. A saddle was sought at each hump, and any that converged was relaxed down both sides, until saddles, or NEBs with no hump, joined the two ends, or a few rounds had run. The lowest hops found are given, with each sort of end in turn. Rates are from harmonic transition-state theory with quantum modes and no thermal expansion, times Skodje and Truhlar's tunnelling factor for a parabolic barrier. A prefactor is one saddle's rate divided by exp(−barrier/kT), so it includes the zero-point energy, which the barrier leaves out. Every method's rate has r²SCAN's prefactor, in which any other mode within 15 cm⁻¹ of zero counts as 15. The modes are the whole cell's, at the lower cutoff. Structures and charges are r²SCAN's. In, Ga and Zn count as bonded to O within 2.65, 2.35 and 2.5 Å, and to H within 2.45, 2.2 and 2.25. A bond to O is broken or made if it passes that by 0.15 Å on both sides. Coordinates are in Å from the O, the vacant site, the H or the middle of two H.", "film's_making": "The film is modelled by 7 cubic, periodic and stoichiometric cells of 162 atoms, with no surface and no hydrogen of their own. A learned potential cooled each from a melt, at 10 K/ps from 1,900 to 700 K, at no pressure. 3 more of this film's cells were dropped for beginning to crystallise. r²SCAN relaxed the cells to zero pressure, though a cube keeps a shear stress of about 1 GPa, and aged them: it put a vacancy (neutral, and +2) or a proton at each O, or a hydride beside each metal atom, relaxed, undid that and relaxed again, and kept any form that was over 0.04 eV lower with no O–O or metal–metal bond. A wider search can still find lower ones. A sputtered or ALD film isn't made so, and its structure may differ.", "known_errors": "At 34 sites r²SCAN's search was repeated with twice the effort and another seed. Of their 50 lowest barriers, 37 stayed within 0.05 eV. The rest moved by a median of 24%, and three several-fold, mostly as the defect began in another form. At the full cutoff and with opposite finite differences, 12 hops' r²SCAN prefactors moved by 0.08 of a decade (root mean square; 20%), but the harmonic approximation itself wasn't tested. Converged again in cells eight times as large, in r²SCAN at the lower cutoff, 61 barriers moved by 0.10 eV (root mean square; 12% of their mean), and most where the defect rearranges the film widely. Nine more had saddles whose filled level lay over r²SCAN's conduction edge or within 0.3 eV of it, and at least four of those ionised. Even with their electrons kept at the defect, the nine fell by 25% on average (17% in HSE06 at those structures), and two by over 75%. At the same structures, 31 r²SCAN barriers differed in VASP by 0.05 eV (root mean square; 6%). Against the RPA at the same structures, 36 barriers of defects with H were on average 12% lower in r²SCAN, and 7 to 8% in HSE06 and DD-PBE0, while HISS's scattered by 12%. For 24 of bare vacancies, the root mean square difference was 5% in HSE06 and DD-PBE0, 10% in r²SCAN and 14% in HISS. ", "lab_check": "We found no measurement of single hops in a film, or of H⁻'s, so only H⁺'s long-range diffusion was tested. For H⁺ in crystalline In₂O₃, HSE06's diffusivity at 450 °C was 6 times the measured one, within our bar of 30 times, but its activation energy was 44% (0.21 eV) too high, which misses our bar of 25%. In amorphous InGaZnO₄, HSE06's diffusivity (a geometric mean of eight cells) was off from four measured ones by a factor of 12 (from the logarithms' root mean square), within the bar of 30, being about 12 times too low at 100 °C and 19 times too high at 400. Its activation energy was 54% (0.44 eV) over the slope through those four, which misses the bar of 25%, and the other methods' were 46 to 68% over. The search was widened after the first comparison, in which HSE06 had a factor of 14 and 61%. The four are from one study, by way of a later paper's figure, of films rich in H whose ratio we took to be 1:1:1, and don't lie on one line: deuterium's slope up to 200 °C is 0.89 eV, and H's from 300 °C is 1.29. In crystalline ZnO, where we set no bar as measured slopes disagree, HSE06's diffusivity at 300 °C was about 85 times two measured ones, which traps may lower. Models of films' anneals and transistors' drift that were built on like calculations have missed their tests against measurements.", "cell": {"atoms": "In24 Ga12 Zn36 O90", "side_Å": 12.63, "film's_density_g/cm³": 6.06}, "site": "cell 2, site 161, an O that was chosen at random, apart from its cell's others", "charges": [{"charge": "+1", "start": {"hydrogen_is": "a hydroxyl", "hydrogen": [{"nearest_O_Å": 1.009, "next_O_Å": 1.65, "between_those_O_Å": 2.66, "nearest_O's_metals": "In at 2.12 Å (5 O), Zn at 2.24 Å (5 O), In at 2.28 Å (6 O)", "Bader_charge_e": 0.62}]}, "search": "32 relaxations at neighbouring places, 50 NEBs and 65 saddles", "hops": [{"hop": "the proton moves to another O", "saddles_on_the_way": 2, "H_moves_Å": [1.7], "film's_change": {"furthest_move": "Zn by 0.74 Å", "move_over_0.5_Å": "1 Zn and 1 O", "bonds_broken": "1 Ga–O and 2 Zn–O", "bonds_made": "1 Zn–O"}, "saddle": {"its_unstable_mode_moves_most": "H", "hydrogen": [{"nearest_O_Å": 1.119, "next_O_Å": 1.35, "between_those_O_Å": 2.46, "nearest_O's_metals": "Zn at 2.05 Å (4 O), In at 2.13 Å (5 O), In at 2.26 Å (6 O)", "Bader_charge_e": 0.63}], "atoms_within_3.5_Å_of_the_moving_H_xyz": "H 0.00 0.00 0.00; O 0.70 -0.86 -0.15; O -0.82 0.97 0.46; Zn 0.43 -1.19 1.86; O -0.70 0.91 -2.21; Zn -2.33 0.68 -0.95; In 2.27 -0.64 -1.57; In -0.29 2.65 -1.04; In -0.05 -2.91 -0.70; In -0.42 2.06 2.23; O -2.03 -2.22 -0.84; O -0.62 -2.77 1.69; O -0.26 0.17 3.31", "imaginary_wavenumber_cm⁻¹": 312}, "end": {"hydrogen_is": "a hydroxyl", "hydrogen": [{"nearest_O_Å": 0.998, "next_O_Å": 1.67, "between_those_O_Å": 2.66, "nearest_O's_metals": "In at 2.15 Å (5 O), Zn at 2.15 Å (5 O), In at 2.40 Å (6 O)", "Bader_charge_e": 0.62}]}, "end_over_the_start_eV": {"r²SCAN": -0.03, "HSE06": 0.0, "DD-PBE0": -0.01, "HISS": -0.11, "HSE06, relaxed": 0.0}, "barrier_eV": {"r²SCAN": 0.24, "HSE06": 0.29, "DD-PBE0": 0.29, "HISS": 0.28, "HSE06, relaxed": 0.29}, "barrier's_range_across_methods": {"eV": 0.05, "percent_of_their_mean": 19}, "zero-point_change_eV": -0.1, "other_saddles_that_slow_it": [{"over_r²SCAN's_highest_eV": {"r²SCAN": -0.09, "HSE06": -0.12, "DD-PBE0": -0.11, "HISS": -0.05}, "imaginary_wavenumber_cm⁻¹": 666, "zero-point_change_eV": -0.12, "prefactor_THz": {"100 °C": 190.0, "250 °C": 78.0, "400 °C": 50.0}}], "rates": {"100 °C": {"prefactor_THz": 160.0, "log10_of_the_rate_per_second": {"r²SCAN": 11.0, "HSE06": 10.3, "DD-PBE0": 10.3, "HISS": 10.3, "HSE06, relaxed": 10.3}, "range_in_decades": 0.7, "H's_rate_over_D's": 2.4}, "250 °C": {"prefactor_THz": 77.0, "log10_of_the_rate_per_second": {"r²SCAN": 11.5, "HSE06": 11.1, "DD-PBE0": 11.1, "HISS": 11.1, "HSE06, relaxed": 11.1}, "range_in_decades": 0.5, "H's_rate_over_D's": 1.9}, "400 °C": {"prefactor_THz": 53.0, "log10_of_the_rate_per_second": {"r²SCAN": 11.9, "HSE06": 11.5, "DD-PBE0": 11.5, "HISS": 11.5, "HSE06, relaxed": 11.5}, "range_in_decades": 0.4, "H's_rate_over_D's": 1.7}}, "notes": ["Its rates, and H's over D's (in r²SCAN), count the other saddle given too, while the barrier and the prefactor beside them are those of r²SCAN's highest alone. A height over it is from single points at both saddles, as the search left them, with spin tested only at a narrow gap. Relaxed HSE06 takes HSE06's."]}, {"hop": "the proton moves to another O", "saddles_on_the_way": 3, "H_moves_Å": [3.68], "film's_change": {"furthest_move": "In by 1.24 Å", "move_over_0.5_Å": "1 In, 3 O and 2 Zn", "bonds_broken": "3 In–O and 2 Zn–O", "bonds_made": "2 In–O and 3 Zn–O"}, "saddle": {"its_unstable_mode_moves_most": "H", "hydrogen": [{"nearest_O_Å": 1.202, "next_O_Å": 1.27, "between_those_O_Å": 2.47, "nearest_O's_metals": "Zn at 1.96 Å (5 O), Zn at 2.01 Å (4 O), Zn at 2.25 Å (4 O), In at 2.34 Å (6 O)", "Bader_charge_e": 0.6}], "atoms_within_3.5_Å_of_the_moving_H_xyz": "H 0.00 0.00 0.00; O -1.12 -0.43 -0.03; O 1.23 0.28 0.13; Zn -0.39 -0.36 2.09; Zn -0.35 -2.16 -0.53; In 1.88 0.01 -1.85; O 0.19 -1.16 -2.38; Zn -2.27 0.56 -1.36; O -0.70 2.19 1.48; In 1.41 2.09 1.46; O -0.94 2.01 -1.98; O -0.04 -2.34 1.83; Ga -0.88 2.83 -0.26; O 1.10 0.40 3.06; O -2.26 0.10 2.37", "imaginary_wavenumber_cm⁻¹": 1040}, "end": {"hydrogen_is": "a hydroxyl", "hydrogen": [{"nearest_O_Å": 0.999, "next_O_Å": 1.6, "between_those_O_Å": 2.6, "nearest_O's_metals": "Zn at 1.97 Å (4 O), Zn at 2.03 Å (5 O), In at 2.22 Å (6 O)", "Bader_charge_e": 0.61}]}, "end_over_the_start_eV": {"r²SCAN": 0.29, "HSE06": 0.4, "DD-PBE0": 0.41, "HISS": 0.49, "HSE06, relaxed": 0.4}, "barrier_eV": {"r²SCAN": 1.03, "HSE06": 1.25, "DD-PBE0": 1.27, "HISS": 1.48, "HSE06, relaxed": 1.23}, "barrier's_range_across_methods": {"eV": 0.45, "percent_of_their_mean": 36}, "zero-point_change_eV": -0.19, "other_saddles_that_slow_it": [{"over_r²SCAN's_highest_eV": {"r²SCAN": -0.3, "HSE06": -0.41, "DD-PBE0": -0.42, "HISS": -0.59}, "imaginary_wavenumber_cm⁻¹": 66, "zero-point_change_eV": -0.02, "prefactor_THz": {"100 °C": 16.0, "250 °C": 17.0, "400 °C": 18.0}}], "rates": {"100 °C": {"prefactor_THz": 15000.0, "log10_of_the_rate_per_second": {"r²SCAN": 2.2, "HSE06": -0.7, "DD-PBE0": -0.9, "HISS": -3.8, "HSE06, relaxed": -0.4}, "range_in_decades": 6.0, "H's_rate_over_D's": 4.6}, "250 °C": {"prefactor_THz": 3000.0, "log10_of_the_rate_per_second": {"r²SCAN": 5.4, "HSE06": 3.5, "DD-PBE0": 3.3, "HISS": 1.2, "HSE06, relaxed": 3.6}, "range_in_decades": 4.2, "H's_rate_over_D's": 2.5}, "400 °C": {"prefactor_THz": 1400.0, "log10_of_the_rate_per_second": {"r²SCAN": 7.3, "HSE06": 5.8, "DD-PBE0": 5.7, "HISS": 4.1, "HSE06, relaxed": 5.9}, "range_in_decades": 3.2, "H's_rate_over_D's": 1.8}}, "notes": ["Its prefactor is unusually large, as the modes are much softer at the saddle. The harmonic rate may be too high.", "Its rates, and H's over D's (in r²SCAN), count the other saddle given too, while the barrier and the prefactor beside them are those of r²SCAN's highest alone. A height over it is from single points at both saddles, as the search left them, with spin tested only at a narrow gap. Relaxed HSE06 takes HSE06's."]}, {"hop": "the proton moves to another O", "saddles_on_the_way": 2, "H_moves_Å": [2.1], "film's_change": {"furthest_move": "In by 1.24 Å", "move_over_0.5_Å": "1 In and 3 O", "bonds_broken": "3 In–O and 1 Zn–O", "bonds_made": "2 In–O and 2 Zn–O"}, "saddle": {"its_unstable_mode_moves_most": "H", "hydrogen": [{"nearest_O_Å": 1.254, "next_O_Å": 1.27, "between_those_O_Å": 2.51, "nearest_O's_metals": "In at 2.15 Å (5 O), In at 2.19 Å (5 O), In at 2.45 Å (6 O), Zn at 2.47 Å (6 O)", "Bader_charge_e": 0.59}], "atoms_within_3.5_Å_of_the_moving_H_xyz": "H 0.00 0.00 0.00; O 0.51 0.96 -0.63; O -0.67 -0.91 0.57; Zn -1.55 1.16 0.72; Zn -1.37 -1.02 -1.56; O 0.07 1.50 2.03; In 1.07 -2.36 0.52; O 2.20 -0.76 1.29; In 2.62 0.57 -0.22; O -2.48 0.52 -1.01; O 0.26 -2.29 -1.52; In 0.87 1.01 -2.75; Zn 1.12 -0.18 2.85; In 0.57 3.13 0.50; O 2.43 -0.29 -2.30; O -0.82 -0.12 -3.34; In -1.87 -1.72 2.34", "imaginary_wavenumber_cm⁻¹": 1281}, "end": {"hydrogen_is": "a hydroxyl", "hydrogen": [{"nearest_O_Å": 0.976, "next_O_Å": 2.1, "between_those_O_Å": 3.06, "nearest_O's_metals": "In at 2.25 Å (6 O), In at 2.25 Å (5 O)", "Bader_charge_e": 0.56}]}, "end_over_the_start_eV": {"r²SCAN": 0.26, "HSE06": 0.34, "DD-PBE0": 0.34, "HISS": 0.36, "HSE06, relaxed": 0.34}, "barrier_eV": {"r²SCAN": 1.13, "HSE06": 1.28, "DD-PBE0": 1.29, "HISS": 1.44, "HSE06, relaxed": 1.27}, "barrier's_range_across_methods": {"eV": 0.31, "percent_of_their_mean": 24}, "zero-point_change_eV": -0.16, "rates": {"100 °C": {"prefactor_THz": 5400.0, "log10_of_the_rate_per_second": {"r²SCAN": 0.5, "HSE06": -1.5, "DD-PBE0": -1.7, "HISS": -3.7, "HSE06, relaxed": -1.5}, "range_in_decades": 4.2, "H's_rate_over_D's": 6.5}, "250 °C": {"prefactor_THz": 960.0, "log10_of_the_rate_per_second": {"r²SCAN": 4.1, "HSE06": 2.7, "DD-PBE0": 2.6, "HISS": 1.1, "HSE06, relaxed": 2.7}, "range_in_decades": 3.0, "H's_rate_over_D's": 3.3}, "400 °C": {"prefactor_THz": 450.0, "log10_of_the_rate_per_second": {"r²SCAN": 6.2, "HSE06": 5.1, "DD-PBE0": 5.0, "HISS": 3.9, "HSE06, relaxed": 5.1}, "range_in_decades": 2.3, "H's_rate_over_D's": 2.4}}}], "notes": ["It also shifts to and from a neighbouring place, over less than 0.2 eV and with too low a barrier back to count as a hop."]}, {"charge": "−1", "start": {"hydrogen_is": "H on metal", "hydrogen": [{"nearest_O_Å": 2.9, "its_metals": "Zn at 1.75 Å (3 O), In at 1.88 Å (4 O)", "Bader_charge_e": -0.43}]}, "search": "22 relaxations at neighbouring places, 15 NEBs and 23 saddles", "ionising": "It can give electrons to the conduction band, as it becomes a hydroxyl. In r²SCAN the lowest such way found has its top 1.31 eV over the start. That is only an upper bound, and has no rate, since the band lies well over its true edge at this k-point.", "hops": [{"hop": "from H on metal to a hydroxyl", "saddles_on_the_way": 1, "H_moves_Å": [1.65], "film's_change": {"furthest_move": "O by 0.50 Å"}, "saddle": {"its_unstable_mode_moves_most": "H", "hydrogen": [{"nearest_O_Å": 1.492, "its_metals": "Zn at 1.93 Å (3 O), In at 2.22 Å (4 O)", "Bader_charge_e": -0.04}], "atoms_within_3.5_Å_of_the_moving_H_xyz": "H 0.00 0.00 0.00; O -0.18 -0.64 1.33; Zn -0.72 -1.09 -1.42; In 0.43 1.68 -1.39; Zn 0.91 -2.31 1.21; In -2.35 -0.96 1.46; O -2.88 0.60 0.16; O -2.10 -2.09 -0.41; In -0.20 0.96 2.90; O -0.58 2.69 1.54; O 0.62 -2.32 -2.19; Zn 2.30 -1.71 -1.60; O 3.24 0.68 0.06; O -1.59 2.61 -1.37; O -1.85 -0.33 -2.94", "imaginary_wavenumber_cm⁻¹": 1259}, "end": {"hydrogen_is": "a hydroxyl", "hydrogen": [{"nearest_O_Å": 0.985, "next_O_Å": 3.0, "between_those_O_Å": 3.02, "nearest_O's_metals": "Zn at 2.08 Å (4 O), In at 2.26 Å (6 O), In at 2.32 Å (6 O)", "Bader_charge_e": 0.53}], "trapped_electrons": {"of_the_highest_filled_level": "In with 4 O has 19% (and gains 0.69 e), Zn with 3 O has 14% (and gains 0.38 e)", "closest_of_those_metals": "In–Zn at 2.87 Å, against 3.37 in the perfect film"}}, "end_over_the_start_eV": {"r²SCAN": 0.06, "HSE06": -0.04, "DD-PBE0": -0.02, "HISS": 0.16, "HSE06, relaxed": -0.03}, "barrier_eV": {"r²SCAN": 0.93, "HSE06": 0.97, "DD-PBE0": 0.99, "HISS": 1.26, "HSE06, relaxed": 0.98}, "barrier's_range_across_methods": {"eV": 0.33, "percent_of_their_mean": 32}, "zero-point_change_eV": -0.1, "rates": {"100 °C": {"prefactor_THz": 730.0, "log10_of_the_rate_per_second": {"r²SCAN": 2.3, "HSE06": 1.8, "DD-PBE0": 1.4, "HISS": -2.1, "HSE06, relaxed": 1.7}, "range_in_decades": 4.4, "H's_rate_over_D's": 3.8}, "250 °C": {"prefactor_THz": 210.0, "log10_of_the_rate_per_second": {"r²SCAN": 5.4, "HSE06": 5.0, "DD-PBE0": 4.7, "HISS": 2.2, "HSE06, relaxed": 4.9}, "range_in_decades": 3.2, "H's_rate_over_D's": 2.2}, "400 °C": {"prefactor_THz": 130.0, "log10_of_the_rate_per_second": {"r²SCAN": 7.2, "HSE06": 6.9, "DD-PBE0": 6.7, "HISS": 4.7, "HSE06, relaxed": 6.8}, "range_in_decades": 2.5, "H's_rate_over_D's": 1.8}}, "notes": ["At the end, in r²SCAN, the highest filled level lies over the conduction edge or within 0.3 eV of it, so in a larger cell the band may take its electrons."]}, {"hop": "H moves among the metals", "saddles_on_the_way": 2, "H_moves_Å": [3.33], "film's_change": {"furthest_move": "O by 2.61 Å", "move_over_0.5_Å": "2 O, 2 Zn and 1 In", "bonds_broken": "3 In–O", "bonds_made": "2 In–O and 3 Zn–O"}, "saddle": {"its_unstable_mode_moves_most": "H", "hydrogen": [{"nearest_O_Å": 2.371, "its_metals": "Zn at 1.89 Å (4 O), In at 2.11 Å (6 O)", "Bader_charge_e": -0.43}], "atoms_within_3.5_Å_of_the_moving_H_xyz": "H 0.00 0.00 0.00; Zn 0.97 -0.56 1.52; In -1.66 0.94 0.91; O 0.16 1.20 2.04; O -2.12 -1.13 0.09; Zn -0.72 -2.18 -0.75; O 1.70 0.78 -1.90; O 0.14 -2.44 1.18; Zn 2.33 -0.95 -1.17; O 2.78 -0.79 0.73; O 0.88 -2.25 -1.81; Zn 0.56 -0.67 -3.08; O -1.15 0.11 -3.01; Zn 1.87 2.57 -1.13; O -2.06 2.69 -0.43; O -1.98 -0.41 2.82", "imaginary_wavenumber_cm⁻¹": 101}, "end": {"hydrogen_is": "H on metal", "hydrogen": [{"nearest_O_Å": 2.47, "its_metals": "Zn at 1.83 Å (4 O), Zn at 1.92 Å (4 O), Zn at 1.95 Å (4 O)", "Bader_charge_e": -0.43}]}, "end_over_the_start_eV": {"r²SCAN": 1.66, "HSE06": 1.66, "DD-PBE0": 1.67, "HISS": 1.73, "HSE06, relaxed": 1.64}, "barrier_eV": {"r²SCAN": 1.83, "HSE06": 1.84, "DD-PBE0": 1.85, "HISS": 1.95, "HSE06, relaxed": 1.84}, "barrier's_range_across_methods": {"eV": 0.11, "percent_of_their_mean": 6}, "zero-point_change_eV": -0.05, "rates": {"100 °C": {"prefactor_THz": 59.0, "log10_of_the_rate_per_second": {"HSE06": -11.0, "DD-PBE0": -11.2, "HISS": -12.5, "HSE06, relaxed": -11.1}, "range_in_decades": 1.5, "H's_rate_over_D's": 1.3}, "250 °C": {"prefactor_THz": 48.0, "log10_of_the_rate_per_second": {"HSE06": -4.0, "DD-PBE0": -4.1, "HISS": -5.1, "HSE06, relaxed": -4.1}, "range_in_decades": 1.1, "H's_rate_over_D's": 1.2}, "400 °C": {"prefactor_THz": 43.0, "log10_of_the_rate_per_second": {"HSE06": -0.1, "DD-PBE0": -0.2, "HISS": -0.9, "HSE06, relaxed": -0.2}, "range_in_decades": 0.8, "H's_rate_over_D's": 1.2}}, "notes": ["At the saddle, in r²SCAN, the highest filled level lies over the conduction edge or within 0.3 eV of it, so in a larger cell the band may take its electrons.", "At the end, in r²SCAN, the highest filled level lies over the conduction edge or within 0.3 eV of it, so in a larger cell the band may take its electrons."]}]}], "note_on_the_runs": "A run of rough relaxations has up to four, with the time of all and the steps of the longest.", "run_times": ["rough r²SCAN relaxations of a search, in our DFT code, 5 runs (163 atoms): 184 to 482 s each on 8 vCPUs (AMD EPYC, Intel Xeon).", "rough r²SCAN bands, with their saddles and descents, in our DFT code, 62 runs (163 atoms): 106 to 3,978 s each on 8 vCPUs (AMD EPYC, Intel Xeon).", "rough r²SCAN relaxations of a search, in our DFT code, 10 runs (163 atoms): 114 to 774 s each on 4 vCPUs (AMD EPYC, Intel Xeon).", "rough r²SCAN bands, with their saddles and descents, in our DFT code, 3 runs (163 atoms): 1,003 to 1,856 s each on 4 vCPUs (AMD EPYC).", "r²SCAN saddle search and single point, in our DFT code, 6 runs (163 atoms): 177 to 1,040 s each on 8 vCPUs (AMD EPYC, Intel Xeon).", "single points in HSE06, DD-PBE0, HISS, with the search for lower states, in our DFT code, 10 runs (163 atoms): 39 to 131 s each on one H100.", "HSE06 saddle search and single point, in our DFT code, 5 runs (163 atoms): 27 to 43 s each on one H100.", "r²SCAN relaxation and single point, in our DFT code, 5 runs (163 atoms): 140 to 617 s each on 8 vCPUs (AMD EPYC, Intel Xeon).", "HSE06 relaxation and single point, in our DFT code, 5 runs (163 atoms): 22 to 38 s each on one H100.", "the whole cell's rough r²SCAN force constants, by finite differences, in our DFT code, 10 runs (163 atoms): 171 to 219 s each on one H100.", "single points in r²SCAN, HSE06, DD-PBE0, HISS, with the search for lower states, in our DFT code, 5 runs (163 atoms): 42 to 53 s each on one H100."]}